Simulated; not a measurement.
{"formula": "Ca4RuSn", "space_group": "C2/c", "property": "magnetic ground state among collinear orders", "method": {"name": "r²SCAN", "program": "dft", "known_error": "On metals with no moment on V to Ni or in an f shell in our tests, it told rightly whether a magnet has a net moment or is an antiferromagnet in 4 of 7, gave moments to 7 of 18 that have no magnetic order, and made weak magnets' moments several times too large. Its competing phases and elements may have used any of our builds. Put on one zero, their energies agreed within 0.13 meV per atom in nine of ten, but about one magnetic run in fifty ended in another state."}, "notes": ["The moments are spins alone, and a site's is that within a sphere whose radius is about 0.4 of its atom's shortest bond.", "The values with spin–orbit coupling rest on a further run, with no atom moved and the spins started along c. All the others leave it out.", "The polarisation is averaged over about 0.1 eV.", "The magnetic orders were compared without spin–orbit coupling, which is strong on Ru, and can change which is lowest.", "r²SCAN can give a metal moments that are too large, or that the real one lacks, and can choose the wrong order."], "caution": "Some of these results are doubtful; see the notes after them.", "structure": {"cell": {"a": 9.194, "b": 14.344, "c": 5.675, "beta": 110.07}, "sites": [["Ca", "8f", 0.1183, 0.1683, 0.0626], ["Ca", "8f", 0.2044, 0.4331, 0.3462], ["Ru", "4e", 0, 0.002, 0.25], ["Sn", "4e", 0, 0.6353, 0.25]], "relaxed_in": "r²SCAN", "starting_structure": "a calculated one from the Alexandria database"}, "values": {"magnetic_order": "ferromagnetic", "kind_of_order_is_decided_in_this_method": false, "net_moment_μB_per_formula_unit": 0.6, "magnetisation_T": 0.04, "site_moments_μB": {"Ru": 0.81, "Sn": -0.04}, "spin_polarisation_at_fermi_level_percent": 48, "with_spin_orbit": {"sizes_of_spin_moments_μB": {"Ru": 0.8}, "net_spin_moment_μB_per_formula_unit": 0.62}, "without_it_on_the_same_k_points": {"sizes_of_spin_moments_μB": {"Ru": 0.81}, "net_spin_moment_μB_per_formula_unit": 0.63}, "list_of_orders": [{"order": "parallel spins", "energy_meV_per_magnetic_atom": 0}, {"order": "spins opposed in none of the Ru–Ru pairs at 2.84 Å and half at 8.42 Å", "energy_meV_per_magnetic_atom": 7.5}, {"order": "spins opposed in none of the Ru–Ru pairs at 2.84 Å and all at 8.42 Å", "energy_meV_per_magnetic_atom": 8.4}, {"order": "spins opposed in half of the Ru–Ru pairs at 2.84 Å and half at 8.42 Å (0.3 μB on Ru)", "energy_meV_per_magnetic_atom": 32}]}, "ground_state": {"method": "r²SCAN", "program": "dft", "energy_above_hull_meV_per_atom": 90}, "notes_on_the_results": {"notes": ["By their coarse meshes of k-points, the list's energies can be several meV off.", "This is the lowest state, but for one that is told of below, found from ten collinear starts. The list's distances and energies, per Ru, are from rougher runs with fewer k-points, on the structure relaxed from parallel spins. With the full k-points, and relaxed only where that promised a gain, the best other state lies 7.2 meV per Ru higher. The list leaves out further states, from +33 up.", "In the search of magnetic orders, one start lost its moments as it relaxed, and ended about 29 meV per atom below the ground state that is given, in another structure. So the crystal has a lower form."]}}